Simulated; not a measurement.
{"formula": "Li2TaNbO6", "space_group": "R3", "property": "point defect", "of": {"defect": "Ti on Ta's site"}, "method": {"name": "HSE06 supercell at one k-point, with the atoms relaxed from where r²SCAN left them after a search in PBEsol, and corrected for its size, with r²SCAN's changes of energy in a larger supercell of 190 atoms", "program": "VASP 6.6.1, with our DFT code for the band gap and the permittivities, and pydefect 0.10.1 for the correction", "known_error": "Only two deep acceptors' levels were checked, which were 0.06 and 0.13 eV deeper than measured; those tests had no larger supercell and no relaxation in the hybrid."}, "notes": ["Charges from +3 to −1 were calculated, in a supercell of 80 atoms whose images lie 10.3 Å apart. There, at one mean-value k-point, away from Γ, VASP relaxed 30 defect structures with PBEsol, and then, with r²SCAN, the best at each charge that the defect held. A relaxation stops, often at its first step in the second functional, once it is predicted to gain under 4 meV more in the first or 8 meV in the second, and that gain is counted. One that runs out of steps may have up to 50 meV left. The size correction (after Kumagai and Oba) uses a static permittivity of 29 to 41 by axis.", "Where Ti has a partly filled d or f shell, its levels are less sure, since its starting structures and spins are r²SCAN's, and a hybrid too can misplace such a shell.", "This Ti has no valence electron left to give once the defect's charge is −1, so at +3 the further holes are on the host's atoms, some of which may have formed a new bond. Only the nearest neighbours are listed, so longer bonds may be left out.", "In such a compound of Nb and Ta, HSE06's gap may be too wide as well as too narrow, and the levels' depths err with it.", "The remaining notes are on the crystal's structure and ground state.", "In a wide-gap oxide of Ti, V, Nb, Ta, Mo or W, the gap in r²SCAN is typically 0 to 15% below the measured edge of absorption, by our tests."], "caution": "Some of these results are doubtful; see the notes after them.", "structure": {"cell": {"a": 5.136, "c": 13.84}, "sites": [["Li", "3a", 0, 0, 0], ["Li", "3a", 0, 0, 0.4965], ["Ta", "3a", 0, 0, 0.7152], ["Nb", "3a", 0, 0, 0.2159], ["O", "9b", 0.0456, 0.3437, 0.7814], ["O", "9b", 0.0466, 0.7029, 0.2817]], "relaxed_in": "r²SCAN", "starting_structure": "an ordered model of a disordered alloy, made by putting other elements into a structure from the Materials Project or the Crystallography Open Database and relaxing it with the learned potential PET-OMat"}, "values": {"host_band_gap_eV": 5.15, "stable_charges": [3, 2, -1], "further_charges_may_be_stable": true, "transition_levels": [{"charges": "+3/+2", "above_valence_band_eV": 1.24, "below_conduction_band_eV": 3.91}, {"charges": "+2/-1", "above_valence_band_eV": 1.32, "below_conduction_band_eV": 3.83}]}, "ground_state": {"method": "r²SCAN", "program": "our DFT code", "energy_above_hull_meV_per_atom": 2, "magnetic_order": "none"}, "notes_on_the_results": {"notes": ["VASP then relaxed the perfect cell and five of the defect's structures in HSE06, on the same lattice. The perfect cell's atoms moved by up to 0.02 Å, which gained 0.12 eV, and the defect's structures were given the same moves beforehand. The valence-band top is the perfect cell's highest level, moved by r²SCAN's step from its k-point to the true top. The gap of 5.15 eV is HSE06's by our DFT code on r²SCAN's structure, plus the 0.05 eV by which relaxing widened it at the cell's k-point. These values leave out spin–orbit coupling, which narrows the ground state's gap by 0.07 eV.", "With r²SCAN, VASP also relaxed the states that are stable or nearly so in a larger supercell, of 190 atoms whose images lie 13.7 Å apart, and corrected them likewise. That changed their energies by +0.14 eV at +3, +0.04 eV at +2, +0.04 eV at +1, −0.02 eV at 0 and +0.01 eV at −1. HSE06 wasn't run in that cell, and its energies at those charges are given the same changes. A still larger cell might move a level by up to as much again, either way.", "As the Fermi level rises through the gap, the defect's charge goes from +3 to +2, then −1. (+3/+2) lies 1.24 eV above the valence-band top and 3.91 eV below the conduction-band bottom. (+2/−1) lies 1.32 eV above the valence-band top and 3.83 eV below the conduction-band bottom. It takes more than one electron at once (negative U), and there the charge +1 lies 0.05 eV higher and 0 lies 0.30 eV higher.", "Counting from the valence-band top, the study from r²SCAN's energies, in HSE06's gap of 5.10 eV on r²SCAN's structure, has (+3/+2) at 1.02 eV; (+2/−1) at 1.22 eV.", "At a charge of −1, it has 6 O at 1.85 to 2.12 Å, where Ta had 6 O at 1.89 to 2.09 Å. At a charge of +2, with one unpaired electron and 90% of the atoms' spin on two O, it has 6 O at 1.79 to 2.17 Å, where Ta had 6 O at 1.89 to 2.09 Å, and lies 0.4 Å off the site, and one O atom has moved 1.1 Å off its site. At a charge of +3, it has 5 O at 1.75 to 2.04 Å, where Ta had 6 O at 1.89 to 2.09 Å (of which 1 O is now 2.36 Å away), and lies 0.6 Å off the site, and one O atom has moved 1.5 Å off its site.", "The defect's own relaxation in HSE06 gained 0.05 eV at +3, 0.05 eV at +2, 0.03 eV at +1, 0.06 eV at 0 and 0.01 eV at −1.", "The following capture's numbers are only for information, and aren't settled, since one of its two states isn't counted as stable. At a charge of 0 the defect can capture an electron from the conduction-band bottom, which frees 4.13 eV. The atoms then move, by 2.5 amu^½ Å in mass-weighted distance, and give 1.62 eV to phonons, so the emission peaks at 2.51 eV. Of that relaxation, 0.40 eV is the correction for the cell's size, mostly for the ions' polarisation beyond it. The motion and its forces are only those within the cell. By the forces that set off that motion, the phonons' mean energy is 57 meV, and so the Huang–Rhys factor is 28. That makes the band 0.72 eV wide at half its height in the cold, and 0.80 eV at 300 K. The two states' parabolas cross 0.97 eV up, which is the classical barrier to capture without light. Any error in HSE06's gap passes into these energies. This capture is at the level (0/−1), 1.02 eV above the valence-band top and 4.13 eV below the conduction-band bottom. That isn't among the levels above, since the state at a charge of 0 misses being stable by 0.30 eV where it comes nearest. In that state, with one unpaired electron and 77% of the atoms' spin on one O, it has 6 O at 1.82 to 2.11 Å, where Ta had 6 O at 1.89 to 2.09 Å."]}, "run_times": {"this_property": ["Our DFT code, r²SCAN single point (10 atoms, 98 k-points): 5 s on 4 vCPUs (AMD EPYC).", "Our DFT code, HSE06 single point with band energies (10 atoms, 4×4×4 k-mesh, bands at 6 k-points): 18 s on 16 vCPUs (AMD EPYC).", "Our DFT code, r²SCAN single point with band energies (10 atoms, 6×6×6 k-mesh, bands at 4 k-points): 12 s on 4 vCPUs (Intel Xeon Platinum 8488C).", "Our DFT code, r²SCAN DFPT Γ-point phonons, permittivity and Born charges with their ground state (10 atoms, 98 k-points, further k-points of its own for the field's response): 14 s on 16 vCPUs (AMD EPYC).", "pydefect, finite-size charge corrections, 40 runs: 2 to 4 s each on 4 vCPUs, summing to 87 s.", "Its runs, timed or not, include those on the perfect crystal, and the semilocal search for the defect's structures."]}}